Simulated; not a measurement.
{"material": "amorphous Hf₅₂Sr₁₉Si₁₈Zr₁₁ oxide", "nominal_atomic_percent": {"Hf": 18.51, "O": 64.41, "Si": 6.41, "Sr": 6.76, "Zr": 3.91}, "how_its_cells_were_made": "The learned potential PET-MAD-S 1.6 cooled 6 melts of about 101 atoms (starting temperature 4200 to 4500 K) at 93 to 98 K/ps, with its pressure corrected to DFT's, to 45% of their starting temperature, and then to 300 K in a few ps. VASP, in r²SCAN+rVV10 without spin, then relaxed each glass's atoms and volume at 0 K. Springs kept the hot anions from pairing. So fast a quench leaves more disorder than a real glass has, and the composition may really crystallise or unmix.", "cell": "Number 6 of 6. One cell's values scatter about the glass's.", "atoms_in_the_cell": {"Hf": 19, "O": 65, "Si": 6, "Sr": 7, "Zr": 4}, "structure": {"method": "A learned potential's quench, last relaxed in r²SCAN+rVV10 by our DFT code.", "cubic_cell_side_angstrom": 11.016, "positions_angstrom": {"Hf": [[10.14, 8.86, 3.02], [6.75, 8.4, 8.37], [1.8, 10.76, 5.64], [0.11, 4.22, 7.65], [0.12, 5.26, 2.39], [3.12, 2.1, 8.18], [5.28, 3.74, 10.62], [10.99, 2.36, 4.7], [7.87, 7.44, 4.96], [6.07, 4.37, 4.43], [3.56, 10.09, 8.14], [9.29, 4.39, 10.49], [4.4, 1.08, 4.24], [1.51, 2.98, 10.89], [6.46, 0.36, 7.37], [3.18, 5.81, 2.16], [9.92, 7.55, 8.35], [7.05, 9.8, 2.9], [1.87, 0.41, 2.58]], "O": [[3.08, 6.01, 6.37], [3.05, 7.7, 3.32], [4.41, 3.02, 4.72], [6.32, 7.46, 10.09], [7.86, 7.24, 7.1], [8.82, 10.31, 3.75], [7.29, 3.43, 5.73], [5.39, 9.54, 7.35], [1.26, 2.81, 8.72], [7.95, 10.03, 6.94], [1.23, 3.6, 5.98], [9.83, 3.35, 6.28], [0.38, 7.54, 9.73], [9.04, 1.39, 5.05], [4.77, 7.11, 7.92], [2.64, 9.77, 1.55], [1.31, 1.09, 0.66], [3.49, 2.76, 10.17], [8.01, 1.71, 7.5], [10.76, 10.01, 1.52], [10.45, 2.68, 0.08], [2.52, 9.17, 6.69], [8.21, 8.05, 2.75], [9.51, 5.33, 1.23], [5.07, 4.96, 8.95], [3.67, 3.85, 7.29], [9.02, 6.02, 9.36], [5.55, 5.35, 6.25], [4.8, 0.88, 8.6], [4.68, 5.2, 0.71], [1.85, 5.32, 3.74], [0.44, 4.86, 10.07], [1.88, 4.15, 1.43], [7.26, 4.2, 10.51], [0.11, 0.69, 6.27], [8.61, 8.71, 9.53], [9.63, 8.27, 5.11], [2.61, 6.11, 9.64], [10.5, 3.89, 3.61], [2.14, 0.27, 8.93], [1.94, 1.53, 4.39], [5.86, 0.68, 5.57], [9.59, 3.51, 8.68], [6.55, 3.47, 2.7], [1.36, 6.56, 0.97], [3.24, 0.84, 6.57], [4.44, 5.36, 3.64], [3.25, 10.4, 4.19], [10.86, 7.02, 3.21], [6.82, 10.37, 9.42], [6.18, 0.79, 2.9], [6.5, 8.76, 4.62], [3.7, 8.99, 9.78], [10.87, 6.14, 7.22], [0.54, 9.8, 4.31], [9.36, 0.04, 10.4], [7.36, 5.82, 4.0], [3.6, 1.28, 2.32], [3.91, 7.49, 1.04], [10.54, 9.24, 7.36], [8.3, 1.74, 1.68], [5.12, 9.33, 2.32], [10.98, 1.28, 2.94], [5.91, 2.07, 0.59], [7.52, 9.93, 0.88]], "Si": [[8.1, 10.03, 10.39], [8.46, 2.44, 6.12], [1.19, 6.28, 10.39], [4.38, 5.47, 7.41], [3.65, 8.67, 2.17], [6.76, 2.04, 1.98]], "Sr": [[7.42, 4.84, 7.91], [1.01, 7.33, 5.38], [10.39, 1.14, 8.58], [7.23, 6.23, 1.43], [4.73, 0.03, 0.3], [1.21, 9.66, 10.61], [4.37, 8.04, 5.43]], "Zr": [[2.93, 4.35, 5.17], [9.57, 10.28, 5.79], [10.05, 1.0, 1.21], [4.38, 7.0, 10.06]]}}, "density": {"method": "The volume that VASP's r²SCAN+rVV10 gave after the learned potential's quench.", "known_error": "It was 4% from the measured density (root mean square) in 45 oxide glasses and dense films.", "g_per_cm3": 6.93}, "thermal_conductivity": {"method": "Calculated by the harmonic theory of Allen and Feldman, in r²SCAN+rVV10 without spin, by our plane-wave PAW DFT code. That relaxed the cell's atoms again at its volume, to 0.003 eV/Å, and found its force constants by perturbation theory, at 500 eV and Γ. They were interpolated to 4×4×4 wavevectors, with the long-ranged forces of the Born charges. A mode's diffusivity sums its couplings to the others by the heat flux, and we gave that sum's delta function a Gaussian's standard deviation of 1.1 meV, which is four spacings of the lower half of the modes. The modes have Bose–Einstein statistics, and the structure is frozen at every temperature. Anharmonicity, the long free paths of sound waves, any electrons' heat and a film's interfaces are left out.", "known_error": "It usually reads low, and it failed its check on films. For about 55 bulk oxide glasses at room temperature, it gave a median 0.8 of the measured value, and 0.65 to 1.1 for eight in ten. About a quarter of those were measured as diffusivities, which we multiplied by our own heat capacities. For 19 oxide and nitride films the median was 0.8 too, but that range was 0.5 to 1.6, and it predicted the changes between one laboratory's films no better than assuming none. In–Zn and In–Ga–Zn oxides read 0.45 to 0.75, and no oxide of Hf or Zr could be checked. Other temperatures are nearly unchecked, and the cold values can be much lower still, as Si₃N₄'s was at 100 K.", "at_300_k_w_per_m_k": 0.748, "along_x_y_and_z_at_300_k_w_per_m_k": [0.78, 0.725, 0.74], "by_temperature_w_per_m_k": {"100 K": 0.398, "150 K": 0.533, "200 K": 0.629, "250 K": 0.699, "300 K": 0.748, "400 K": 0.812, "500 K": 0.847, "600 K": 0.869}}, "dielectric_response": {"method": "Perturbation theory in r²SCAN+rVV10 by our DFT code, on a shifted 2×2×2 mesh, with the ions' part from the harmonic modes at Γ. One soft mode can dominate that part in a cell.", "known_error": "These weren't themselves checked against measurements. In 356 oxide cells both constants were a median 2% above those of a method in VASP, whose static constant erred by about 25% against measured oxides. That one was 1.6 to 1.8 times too high for five of nine films with much La or Zr, and only 0.4 to 0.6 of the four highest measured constants, those of Nb₂O₅, SrTa₂O₆, LaLuO₃ and a bismuth borate.", "electronic_dielectric_constant": 3.79, "static_dielectric_constant": 20.3, "mean_born_charges_e": {"Hf": 4.84, "O": -2.33, "Si": 3.6, "Sr": 2.61, "Zr": 4.92}}, "run_times": ["r²SCAN+rVV10 relaxation, perturbation theory with a field and Allen–Feldman sums in our DFT code (101 atoms): 649 s on 16 vCPUs (AMD EPYC)."]}